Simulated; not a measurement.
{"formula": "Cs2CoRhS4", "space_group": "Fddd", "property": "magnetic ground state among collinear orders", "method": {"name": "r²SCAN+rVV10", "program": "dft", "known_error": "On insulators without a U in our tests, it told rightly whether a magnet has a net moment or is an antiferromagnet in 124 of 135, missed measured ordered moments by 0.4 μB on average, and gave an order to 9 of 22 that really have none. Its competing phases and elements may have used any of our builds. Put on one zero, their energies agreed within 0.13 meV per atom in nine of ten, but about one magnetic run in fifty ended in another state."}, "notes": ["The moments are spins alone, and a site's is that within a sphere whose radius is about 0.4 of its atom's shortest bond.", "r²SCAN's large moments can open a gap in a chalcogenide or pnictide of Fe, Co or Ni that is really a metal, as FeSe is, though a real gap may also be over twice as wide."], "caution": "Some of these results are doubtful; see the notes after them.", "values": {"magnetic_order": "antiferromagnetic", "kind_of_order_is_decided_in_this_method": true, "net_moment_μB_per_formula_unit": 0.0, "site_moments_μB": {"Co": [2.08, -2.08], "Rh": [0.28, -0.28], "S": [0.05, -0.05]}, "list_of_orders": [{"order": "the ground state's order (spins opposed in none of the Co–Co pairs at 5.51 Å, half at 6.98 Å and all at 7.41 Å)", "energy_meV_per_magnetic_atom": -2.2}, {"order": "spins opposed in none of the Co–Co pairs at 5.51 Å, all at 6.98 Å and none at 7.41 Å", "energy_meV_per_magnetic_atom": -0.7}, {"order": "spins opposed in none of the Co–Co pairs at 5.51 Å, half at 6.98 Å and none at 7.41 Å", "energy_meV_per_magnetic_atom": -0.6}, {"order": "parallel spins on Co with Rh opposed", "energy_meV_per_magnetic_atom": 0}, {"order": "spins opposed in all of the Co–Co pairs at 5.51 Å, 1/4 at 6.98 Å and half at 7.41 Å", "energy_meV_per_magnetic_atom": 80}]}, "structure": {"origin_choice": 2, "cell": {"a": 5.513, "b": 13.747, "c": 23.647}, "sites": [["Cs", "16g", 0.125, 0.125, 0.4462], ["Co", "8a", 0.125, 0.125, 0.125], ["Rh", "8b", 0.125, 0.125, 0.625], ["S", "32h", 0.1168, 0.2851, 0.3227]], "relaxed_in": "r²SCAN+rVV10", "starting_structure": "a calculated one from the Alexandria database"}, "ground_state": {"method": "r²SCAN+rVV10", "program": "dft", "energy_above_hull_meV_per_atom": 95}, "notes_on_the_results": {"notes": ["By their coarse meshes of k-points, the list's energies can be several meV off.", "Spins are parallel out to 5.51 Å, and opposed in half of the Co–Co pairs at 6.98 Å and in all at 7.41 Å. The spins form alternating (101) layers, 2.7 Å apart.", "This is the lowest state found from seven collinear starts. The list's distances and energies, per Co, are from rougher runs with fewer k-points, on the structure relaxed from parallel spins. With the full k-points, and relaxed only where that promised a gain, this state lies 2.1 meV per Co below the state whose large Co spins are parallel. Relaxing this order promised next to no gain, so its structure is the one to which the parallel start relaxed. The list leaves out further states, from +81 up."]}}